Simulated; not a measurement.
{"formula": "LaYMg6", "space_group": "P-6m2", "property": "Bader charges", "method": {"name": "r²SCAN, with Bader's analysis of the density", "program": "our DFT code", "known_error": "In our tests on over 100 crystals, our DFT code's and VASP's mean charges of an element differed by 0.01 e in the median, and by about 0.3 e at most, in perchlorates, where our DFT code's match a calculation with all the electrons."}, "notes": ["Sites are numbered by element in the order of the structure's list, and are given only where an element's atoms differ by 0.05 e or more.", "A Bader charge is not an oxidation state: in a salt it's usually smaller, and in an alloy it also counts how the atoms share the space.", "Our own script averages the atoms' charges, and gives any maximum of the density on a bond between two like atoms of a non-metal or metalloid to those atoms.", "Electrons between the atoms, as in an electride, count as an atom's unless the density has a maximum there."], "caution": "The crystal's structure or ground state is in some doubt; see the notes after the results.", "values": {"mean_charges_e": {"La": 0.59, "Y": 1.09, "Mg": -0.28}, "charges_of_unlike_sites_e": {"Mg1": -0.34, "Mg2": -0.22}, "mean_basin_volumes_Å3": {"La": 31.4, "Y": 23.4, "Mg": 25.9}}, "structure": {"cell": {"a": 6.813, "c": 5.223}, "sites": [["La", "1a", 0, 0, 0], ["Y", "1d", "1/3", "2/3", 0.5], ["Mg", "3j", 0.5044, 0.4956, 0], ["Mg", "3k", 0.8251, 0.1749, 0.5]], "relaxed_in": "r²SCAN", "starting_structure": "a calculated one from the Alexandria database"}, "ground_state": {"method": "r²SCAN", "program": "our DFT code", "energy_above_hull_meV_per_atom": 40, "magnetic_order": "none"}, "notes_on_the_results": {"notes": ["The remaining notes are on the crystal's structure and ground state.", "Another structure of this formula, one from the Materials Project in space group R-3m, lies 36 meV per atom below the crystal."]}, "run_times": {"this_property": ["Our DFT code, r²SCAN single point with Bader charges (8 atoms, 640 k-points): 28 s on 4 vCPUs (Intel Xeon)."]}}